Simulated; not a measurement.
{"formula": "Mg6NiCoO8", "space_group": "P4/mmm", "property": "altermagnetism and spin splitting", "method": {"name": "r²SCAN+U (U = 2.4 eV on Ni and 2.3 eV on Co)", "program": "dft", "known_error": "Its classing of a given order agreed with a second analysis for all 137 antiferromagnets in our tests, so it is as sure as the calculated order and structure."}, "notes": ["In the calculated order, spins are opposed in all of the Co–Co pairs at 4.21 Å and in all of the Ni–Ni pairs at 4.21 Å. The real crystal's pattern can be another.", "The remaining notes are on the crystal's structure and ground state.", "In our tests on oxides, the gap in r²SCAN with a U missed measured ones by 0.5 eV on average, and was about as often too wide as too narrow.", "r²SCAN+U can choose the wrong magnetic order, or give one to a crystal that really has none."], "values": {"is_altermagnet": false, "largest_spin_moment_within_a_sphere_μB": 2.56}, "structure": {"cell": {"a": 4.206, "c": 8.416}, "sites": [["Mg", "1a", 0, 0, 0], ["Mg", "1b", 0, 0, 0.5], ["Mg", "4i", 0, 0.5, 0.2488], ["Ni", "1c", 0.5, 0.5, 0], ["Co", "1d", 0.5, 0.5, 0.5], ["O", "2e", 0, 0.5, 0.5], ["O", "2f", 0, 0.5, 0], ["O", "2g", 0, 0, 0.2501], ["O", "2h", 0.5, 0.5, 0.2476]], "relaxed_in": "r²SCAN+U (U = 2.4 eV on Ni and 2.3 eV on Co)", "starting_structure": "a calculated one from the Materials Project"}, "ground_state": {"method": "r²SCAN+U", "program": "dft", "energy_above_hull_meV_per_atom": 0, "magnetic_order": "antiferromagnetic"}, "notes_on_the_results": {"notes": ["It isn't an altermagnet, since a translation takes one spin's atoms to the other's, which makes the two spins' bands the same at every k-point. None of the orders that were searched is one."]}}